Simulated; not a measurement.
{"formula": "NiPd4ZnGa2", "space_group": "P4/mmm", "property": "orbital make-up of the electronic states", "method": {"name": "r²SCAN, with Löwdin's projections of the states", "program": "our DFT code", "known_error": "In our tests on 61 crystals, our DFT code and VASP agreed within 0.05 eV on a centre and 1 point on a share nine times in ten, but another choice of orbitals often changes a share by 10 to 60% of itself, and typically moves a centre by 0.1 eV, or by 0.3 for an early metal's d and 0.7 for a metal's p."}, "notes": ["Our DFT code projects the states on free atoms' orbitals, made orthogonal by Löwdin's method, and our own script averages over energy, so counts and shares are approximate.", "A shell's centre is the mean energy of the middle 80% of its filled states, over all its element's atoms, and its marks are the means around their 10% and 90% points. Its count includes its share of the bonds, so a formally empty shell has one too.", "In our tests against measurement (in arXiv:1505.05245 and arXiv:2007.11150), r²SCAN put the d states of Zn and Cd 1.6 to 3.2 eV too high.", "Energies are from the Fermi level, and states are counted down to −12 eV, or −17 for Zn 3d, Ga 4s and Ga 4p. A shell may have gaps between its marks, so its centre is a mean and needn't be a level. Weight in a distant band can pull a mark far out, and the centre too.", "Densities of states are of both spins, and are converged to about 5%, except beside narrow peaks and in dips. Those at the Fermi level are averaged over about 0.1 eV, so beside a steep edge they take in its tail.", "The rest of the states lies in shells that aren't named, such as most elements' outer s, or in no orbital, as between the atoms. Most metals' empty p shells aren't projected on, so their neighbours' counts and shares take in part of that weight."], "caution": "The crystal's structure or ground state is in some doubt; see the notes after the results.", "values": {"filled_shells": {"Ni 3d": {"electrons_per_atom": 8.9, "centre_eV": -1.13, "lower_mark_eV": -3.4, "upper_mark_eV": -0.4}, "Pd 4d": {"electrons_per_atom": 9.4, "centre_eV": -3.61, "lower_mark_eV": -5.5, "upper_mark_eV": -1.8}, "Zn 3d": {"electrons_per_atom": 10.0, "centre_eV": -7.78, "lower_mark_eV": -8.1, "upper_mark_eV": -6.9}, "Ga 4s": {"electrons_per_atom": 1.2, "centre_eV": -7.43, "lower_mark_eV": -9.3, "upper_mark_eV": -2.2}, "Ga 4p": {"electrons_per_atom": 2.4, "centre_eV": -4.01, "lower_mark_eV": -7.0, "upper_mark_eV": -0.7}}, "states_at_the_fermi_level_per_eV_per_atom": 0.42, "mean_states_per_eV_per_atom_in_ranges_from_the_fermi_level": {"−1.5 to 0 eV": 0.93, "−0.3 to 0 eV": 0.53, "0 to 0.3 eV": 0.44, "0 to 1.5 eV": 0.35}, "shares_at_the_fermi_level_percent": {"Ni 3d": 34, "Pd 4d": 28, "Ga 4p": 23, "Ga 4s": 3, "the rest": 13}, "states_at_the_fermi_level_per_eV_per_atom_of_its_element": {"Ni 3d": 1.13, "Pd 4d": 0.23, "Zn 3d": 0.007, "Ga 4s": 0.051, "Ga 4p": 0.38}}, "structure": {"cell": {"a": 4.394, "c": 5.717}, "sites": [["Ni", "1a", 0, 0, 0], ["Pd", "4i", 0, 0.5, 0.2484], ["Zn", "1d", 0.5, 0.5, 0.5], ["Ga", "1b", 0, 0, 0.5], ["Ga", "1c", 0.5, 0.5, 0]], "relaxed_in": "r²SCAN", "starting_structure": "a calculated one from the Open Quantum Materials Database"}, "ground_state": {"method": "r²SCAN", "program": "our DFT code", "energy_above_hull_meV_per_atom": 81, "magnetic_order": "ferromagnetic", "kind_of_order_is_decided_in_this_method": false}, "notes_on_the_results": {"notes": ["Within 1.5 eV of the Fermi level the density of states, per eV and atom and averaged over about 0.1 eV, is highest (2.23) at −0.90 eV. It stays above half of that from −1.08 to −0.68 eV. Within 1.5 eV of the Fermi level it is lowest (0.28) at the upper end of that range.", "The remaining notes are on the crystal's structure and ground state.", "Started from a learned potential's guess instead, DFT relaxes the crystal into another form, with space group P4/mmm and 13.77 Å³ per atom, which is 20 meV per atom lower, and which the energy above the hull doesn't count.", "The magnetic order is undecided, since the lowest states are too close to rank with confidence. DFT often gives a metal weak moments that the real one lacks, so this one's may not be real."]}, "run_times": {"this_property": ["Our DFT code, r²SCAN single point with density of states (16 atoms, 200 k-points, 1,500-point k-mesh for the density of states, spin-polarised): 3.6 min on 16 vCPUs (Intel Xeon)."]}}